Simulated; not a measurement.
{"formula": "TiGeO4", "space_group": "P2_1/c", "property": "quasiparticle band gap", "method": {"name": "G₀W₀ from r²SCAN with the DFT code's correction for the incomplete basis, without phonons or spin–orbit coupling, but for the values that name the coupling", "program": "The DFT code, with the basis correction from", "known_error": "In our tests on 28 compounds of Ti, V or Cr, G₀W₀ from r²SCAN with the basis correction and the self-energy's diagonal alone missed 9 measured band gaps by 0.3 eV on average (by 6% in the median) and by 0.9 at worst, and was too wide in 7 and too narrow in 2. It lay from 0.27 eV below to 2.61 eV above the 19 measured optical gaps, which excitons can lower, and differed from them by 32% in the median. Spin–orbit coupling was included in 24 of those tests."}, "notes": ["For the gap with spin–orbit coupling, each band edge is moved as the coupling moves it in r²SCAN.", "Excitons absorb light below this gap: by some tens of meV in a covalent semiconductor, by up to several tenths of an eV in an oxide, and by 1 to 4 eV where molecular ions or separate groups, such as NO₂⁻ or VO₄³⁻, hold them."], "values": {"band_gap_eV": 3.3, "gap_type": "direct", "valence_top_at": "Γ", "conduction_bottom_at": "Γ", "least_direct_gap_eV": 3.3, "numerical_error_eV": 0.25, "quasiparticle_weight_at_valence_top": 0.74, "quasiparticle_weight_at_conduction_bottom": 0.75, "gap_between_the_same_states_in_r²SCAN_eV": 1.95, "gap_between_the_same_states_with_bare_exchange_eV": 14.8, "band_gap_with_spin_orbit_eV": 3.3, "least_direct_gap_with_spin_orbit_eV": 3.3}, "structure": {"cell": {"a": 5.373, "b": 4.492, "c": 5.347, "beta": 113.47}, "sites": [["Ti", "2a", 0, 0, 0], ["Ge", "2d", 0.5, 0, 0.5], ["O", "4e", 0.1603, 0.1864, 0.3554], ["O", "4e", 0.3534, 0.7023, 0.6571]], "relaxed_in": "r²SCAN", "starting_structure": "a calculated one from the Alexandria database"}, "ground_state": {"method": "r²SCAN", "program": "dft", "energy_above_hull_meV_per_atom": 46, "band_gap_eV": 1.95, "magnetic_order": "none"}, "notes_on_the_results": {"notes": ["On 64 k-points, with the screening and the empty bands cut off at 100 eV, G₀W₀'s gap is an unconverged 3.24 eV between the final edge states. Extrapolating the mesh, from 32 and 64 points, changes that by 0.00 eV. The DFT code's own correction for the incomplete basis, taken from two further runs on that finer mesh, one without it and one with it and with the program's own choice of bands and screening cutoff, changes it by +0.06 eV. The numerical error is about ±0.25 eV, mostly from the basis. The basis's share of that error isn't measured for this crystal, but is taken as 40% of the correction, and at least 0.25 eV.", "The compact d levels of Ti converge very slowly with the basis in GW, so where they form a band edge, the gap rests on the DFT code's correction for that basis, and may be off by a few tenths of an eV. Its accuracy isn't established for Ti, where the error may be larger.", "Spin–orbit coupling changes r²SCAN's gap by under 0.02 eV.", "As is usual, this G₀W₀ takes only the self-energy's diagonal, and linearises the quasiparticle equation. The weights Z are from the runs without the basis correction.", "The DFT code gives the quasiparticle levels and their correction for the basis, and our own scripts extrapolate them in k-points and interpolate them onto a denser mesh of k-points."]}, "run_times": {"this_property": ["G₀W₀@r²SCAN quasiparticle energies with their ground state (12 atoms, 32 k-points, 319 bands, 100 eV screening cutoff): 20 s on 4 vCPUs (AMD EPYC).", "G₀W₀@r²SCAN quasiparticle energies with their ground state (12 atoms, 64 k-points, 319 bands, 100 eV screening cutoff): 15 s on 16 vCPUs (AMD EPYC).", "r²SCAN single point with band energies (12 atoms, 72 k-points, bands at 17 k-points): 7 s on 4 vCPUs (AMD EPYC).", "G₀W₀@r²SCAN quasiparticle energies without the basis correction, with their ground state (12 atoms, 64 k-points, 319 bands, 100 eV screening cutoff): 3.2 min on 4 vCPUs (Intel Xeon).", "G₀W₀@r²SCAN quasiparticle energies with the basis correction, with their ground state (12 atoms, 64 k-points, 230 bands, 100 eV screening cutoff): 3.6 min on 4 vCPUs (Intel Xeon).", "r²SCAN+SOC single point with band energies (12 atoms, 72 k-points, with a search for the band edges over many further k-points): 5 s on 16 vCPUs (AMD EPYC).", "Together these used 34 vCPU-minutes."]}}